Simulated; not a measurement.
{"formula": "C12H2F8N2S4", "space_group": "P2_1/c", "property": "band gap", "method": {"name": "HSE06, without phonons or spin–orbit coupling, but for the values that name the coupling", "program": "dft", "known_error": ""}, "notes": ["HSE06's band edges were sought on its k-mesh, at points where the ground state's bands lie at or near their edges, and where its own levels pointed to a narrower gap. So a place that symmetry doesn't fix is usually taken from those bands, and is only rough.", "Coordinates of k are in the reciprocal axes of the conventional cell."], "values": {"band_gap_eV": 3.68, "gap_type": "indirect", "valence_top_at": "zone-boundary point k = (0.5, 0, 0)", "conduction_bottom_at": "near k = (0.03, 0.37, −0.01)", "least_direct_gap_eV": 3.8, "least_direct_gap_at": "near k = (0.05, 0.15, −0.01)", "band_gap_with_spin_orbit_eV": 3.68}, "structure": {"cell": {"a": 12.116, "b": 5.278, "c": 13.44, "beta": 124.53}, "sites": [["C", "4e", 0.1184, 0.1263, 0.3897], ["C", "4e", 0.1373, 0.2049, 0.977], ["C", "4e", 0.1856, 0.1631, 0.3355], ["C", "4e", 0.224, 0.0017, 0.0099], ["C", "4e", 0.2739, 0.1357, 0.8676], ["C", "4e", 0.2943, 0.5361, 0.4574], ["H", "4e", 0.4026, 0.7221, 0.9276], ["N", "4e", 0.3744, 0.7497, 0.9853], ["S", "4e", 0.3542, 0.0873, 0.7933], ["S", "4e", 0.4909, 0.6491, 0.1262], ["F", "4e", 0.0356, 0.5696, 0.8586], ["F", "4e", 0.0699, 0.2361, 0.0264], ["F", "4e", 0.1655, -0.0043, 0.2525], ["F", "4e", 0.2341, 0.6647, 0.5895]], "relaxed_in": "r²SCAN+rVV10", "starting_structure": "a measured one from the Crystallography Open Database"}, "ground_state": {"method": "r²SCAN+rVV10", "program": "dft", "energy_above_hull_meV_per_atom": 314, "band_gap_eV": 2.89, "magnetic_order": "none"}, "notes_on_the_results": {"notes": ["Spin–orbit coupling doesn't change the gap in r²SCAN on this structure, and so is taken not to change HSE06's.", "The remaining notes are on the crystal's structure and ground state.", "Its volume ends 6% smaller than in the measured structure from which it began. The calculation leaves out thermal and zero-point expansion."]}, "run_times": {"this_property": ["HSE06 single point with band energies (56 atoms, 18 k-points, bands at 9 k-points): 30 s on 32 vCPUs (AMD EPYC).", "r²SCAN single point, 2 runs (56 atoms): 12 s (16 k-points) and 42 s (60 k-points) on 16 vCPUs (Intel Xeon).", "r²SCAN single point with band energies, 3 runs (56 atoms, 16 k-points): from 24 s (bands at 41 k-points) to 50 s (bands at 63 k-points) on 16 vCPUs (Intel Xeon), summing to 1.9 min.", "r²SCAN+SOC single point with band energies (56 atoms, 16 k-points, with a search for the band edges over many further k-points): 51 s on 16 vCPUs (Intel Xeon).", "Together these used 74 vCPU-minutes.", "Of these, the runs added for a study of the band edges with spin–orbit coupling (methods run: r²SCAN, r²SCAN+SOC) used 58 vCPU-minutes.", "A calculation may also rest on runs that weren't added for it."]}}